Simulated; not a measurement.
{"formula": "AgC2N5", "space_group": "P2_1/c", "property": "effective masses", "method": {"name": "r²SCAN without spin–orbit coupling or phonons, as the bare bands' conductivity masses, averaged over each edge's carriers at 300 K", "program": "The DFT code and BoltzTraP2 26.3.1"}, "notes": ["A carrier's mass is the harmonic mean over directions.", "The distance to the next band is the least at one k-point, among the states within 0.1 eV of the edge.", "Coordinates of k are in the reciprocal axes of the conventional cell.", "The remaining notes are on the crystal's structure and ground state.", "The gap in r²SCAN is typically 20 to 30% too narrow, by our tests."], "caution": "Some of these results are doubtful; see the notes after them.", "structure": {"cell": {"a": 7.888, "b": 7.632, "c": 9.709, "beta": 135.05}, "sites": [["Ag", "4e", 0.1037, 0.0438, 0.3641], ["C", "4e", 0.3767, 0.6837, 0.6521], ["C", "4e", 0.4588, 0.1835, 0.8642], ["N", "4e", 0.1072, 0.738, 0.1358], ["N", "4e", 0.1909, 0.607, 0.723], ["N", "4e", 0.2208, 0.6866, 0.089], ["N", "4e", 0.3605, 0.5545, 0.7356], ["N", "4e", 0.324, 0.1806, 0.8773]], "relaxed_in": "r²SCAN", "starting_structure": "a calculated one from the Materials Cloud three-dimensional crystals database, as copied in the data set Massive Atomic Diversity"}, "values": {"electron_mass_mₑ": 9.7, "electron_masses_by_direction_mₑ": {"along b": 7.7, "at 4° from a": 8.9, "at 4° from the normal to the ab plane": 15}, "electron_density_of_states_mass_mₑ": 12, "effective_density_of_conduction_states_at_300_K_per_cm3": 1.1e+21, "conduction_bottom_at": "near k = (0, 0.44, 0)", "distance_to_the_next_conduction_band_eV": 0.0, "hole_mass_mₑ": 6.9, "hole_masses_by_direction_mₑ": {"at 13° from a": 3.4, "along b": 10, "at 13° from the normal to the ab plane": 23}, "hole_density_of_states_mass_mₑ": 15, "effective_density_of_valence_states_at_300_K_per_cm3": 1.4e+21, "valence_top_at": "near k = (0.16, 0, −0.21)", "distance_to_the_next_valence_band_eV": 0.0}, "ground_state": {"method": "r²SCAN", "program": "dft", "energy_above_hull_meV_per_atom": 481, "magnetic_order": "none"}, "notes_on_the_results": {"notes": ["The remaining notes are on the crystal's structure and ground state.", "The crystal's relaxation moved far from the starting structure."], "on_the_method": {"known_error": "We have no test on bands as narrow as its electrons' and holes', whose masses depend strongly on the functional, and whose real carriers often hop as small polarons."}}, "run_times": {"this_property": ["r²SCAN single point with band energies, 6 runs (32 atoms, 24 k-points): from 12 s (bands at 44 k-points) to 37 s (bands at 320 k-points) on 16 vCPUs (AMD EPYC), summing to 2.6 min.", "r²SCAN single point with band energies (32 atoms, 24 k-points, bands at 2 k-points): 17 s on 4 vCPUs (AMD EPYC).", "BoltzTraP2, band interpolation and Boltzmann transport (32 atoms, 10 bands, 628 irreducible k-points): 25 s on 4 vCPUs (AMD EPYC).", "Together these used 44 vCPU-minutes."]}}